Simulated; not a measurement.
{"series": "On chlorinated monoclinic HfO₂(-111), with 9.2 Cl per nm², one Hf atom takes one C₂H₅ after another", "what_changes": "their number", "about": "These values are gathered from the members' own records, and the series may have further members that aren't given here. A pair of members is compared in the methods that have both. The methods disagree on it if two put it in opposite orders, each by more than any stated margin, and it's otherwise too close to tell if one is within that margin. Signs are counted likewise. A percentage is null where the mean size is within the margin. Agreement between methods doesn't show that they're right.", "quantities": [{"quantity": "the energy to take up the last ligand from its acid, in eV", "methods_and_checks": ["A model of a step in thermal atomic layer etching. Materials and reagents are varied systematically, so this pair needn't be a known or workable etch. Each value is the energy of its equation's right side less the left, so a large positive one is a very unfavourable step. What isn't in square brackets is a gas. Each gas is the one written molecule, though some would condense or form dimers, as those of Al and Ga do strongly. Plane-wave PAW DFT, with no zero-point terms. Learned potentials proposed the structures, r²SCAN+rVV10 converged them, and any other method is a single point on those. RPBE has no dispersion term, so can put a state that dispersion binds, as it does a large adsorbed molecule, far too high. This sort missed our check against the temperatures at which chlorosilanes and TiCl₄ begin to etch fluoride powders, which tests only an order. Over 17 cases, the energy of an atom's whole removal from one flat face in r²SCAN+rVV10 put 28 of 38 like pairs (74%) in the measured order, where the mark was 75% and chance gives 50%. Those cases rest on seven slabs, and no other ligand or sort of surface was tested. With two or more ligands on the atom, one search alone can miss a far lower form. "], "members": [{"member": "1", "note": "[surface] + C₂H₆ → [Hf with 1 C₂H₅] + HCl. It starts from a rebuilt surface, 0.76 eV below the prepared one in r²SCAN+rVV10, in which the Hf atom has already come out onto the surface, 3.2 Å from its site, and has 5 Cl and 1 O as neighbours. Some O and Cl have also changed sites. Its own record lists a doubt.", "r²SCAN+rVV10": 2.01, "HSE06-D3(BJ)": 1.97, "rev-vdW-DF2": 1.96, "RPBE": 2.09, "ωB97M-V": 1.94}, {"member": "2", "note": "[Hf with 1 C₂H₅] + C₂H₆ → [Hf with 2 C₂H₅] + HCl. It starts from a rebuilt surface, 0.76 eV below the prepared one in r²SCAN+rVV10, in which the Hf atom has already come out onto the surface, 3.2 Å from its site, and has 5 Cl and 1 O as neighbours. Some O and Cl have also changed sites. With 2 C₂H₅, a form with a ligand on a neighbouring atom may lie lower. Its own record lists a doubt.", "r²SCAN+rVV10": 2.32, "HSE06-D3(BJ)": 2.28, "rev-vdW-DF2": 2.24, "RPBE": 2.39, "ωB97M-V": 2.26}, {"member": "3", "note": "[Hf with 2 C₂H₅] + C₂H₆ → [Hf with 3 C₂H₅] + HCl. It starts from a rebuilt surface, 0.76 eV below the prepared one in r²SCAN+rVV10, in which the Hf atom has already come out onto the surface, 3.2 Å from its site, and has 5 Cl and 1 O as neighbours. Some O and Cl have also changed sites. With 2 C₂H₅, a form with a ligand on a neighbouring atom may lie lower. Its own record lists a doubt.", "r²SCAN+rVV10": 2.53, "HSE06-D3(BJ)": 2.48, "rev-vdW-DF2": 2.44, "RPBE": 2.78, "ωB97M-V": 2.48}, {"member": "4", "note": "[Hf with 3 C₂H₅] + C₂H₆ → [Hf with 4 C₂H₅] + HCl. It starts from a rebuilt surface, 0.76 eV below the prepared one in r²SCAN+rVV10, in which the Hf atom has already come out onto the surface, 3.2 Å from its site, and has 5 Cl and 1 O as neighbours. Some O and Cl have also changed sites. With 4 C₂H₅, a form with a ligand on a neighbouring atom may lie lower. With 4 C₂H₅, a ligand is mainly bonded to a neighbouring Hf atom. Its own record lists a doubt.", "r²SCAN+rVV10": 2.49, "HSE06-D3(BJ)": 2.48, "rev-vdW-DF2": 2.4, "RPBE": 2.72, "ωB97M-V": 2.46}], "agreement": {"margin": 0.03, "all methods but RPBE": {"on_each_member's_sign": {"agree": 4, "disagree": 0}, "on_each_pair's_order": {"agree": 5, "disagree": 0, "too_close_to_tell": 1}}, "all methods": {"on_each_member's_sign": {"agree": 4, "disagree": 0}, "on_each_pair's_order": {"agree": 5, "disagree": 0, "too_close_to_tell": 1}}, "HSE06-D3(BJ) against r²SCAN+rVV10": {"on_each_member's_sign": {"agree": 4, "disagree": 0}, "on_each_pair's_order": {"agree": 5, "disagree": 0, "too_close_to_tell": 1}, "mean_difference": -0.035, "mean_absolute_difference_as_percent_of_the_mean_size": 1.5, "mean_absolute_difference_in_changes_between_members_as_percent_of_their_mean_size": 6.9}, "rev-vdW-DF2 against r²SCAN+rVV10": {"on_each_member's_sign": {"agree": 4, "disagree": 0}, "on_each_pair's_order": {"agree": 6, "disagree": 0}, "mean_difference": -0.0775, "mean_absolute_difference_as_percent_of_the_mean_size": 3.3, "mean_absolute_difference_in_changes_between_members_as_percent_of_their_mean_size": 7.5}, "ωB97M-V against r²SCAN+rVV10": {"on_each_member's_sign": {"agree": 4, "disagree": 0}, "on_each_pair's_order": {"agree": 5, "disagree": 0, "too_close_to_tell": 1}, "mean_difference": -0.0525, "mean_absolute_difference_as_percent_of_the_mean_size": 2.2, "mean_absolute_difference_in_changes_between_members_as_percent_of_their_mean_size": 7.5}, "RPBE against r²SCAN+rVV10": {"on_each_member's_sign": {"agree": 4, "disagree": 0}, "on_each_pair's_order": {"agree": 6, "disagree": 0}, "mean_difference": 0.158, "mean_absolute_difference_as_percent_of_the_mean_size": 6.7, "mean_absolute_difference_in_changes_between_members_as_percent_of_their_mean_size": 39.9}}}, {"quantity": "the energy for the atom to leave with its ligands, in eV", "methods_and_checks": ["A model of a step in thermal atomic layer etching. Materials and reagents are varied systematically, so this pair needn't be a known or workable etch. Each value is the energy of its equation's right side less the left, so a large positive one is a very unfavourable step. What isn't in square brackets is a gas. Each gas is the one written molecule, though some would condense or form dimers, as those of Al and Ga do strongly. Plane-wave PAW DFT, with no zero-point terms. Learned potentials proposed the structures, r²SCAN+rVV10 converged them, and any other method is a single point on those. RPBE has no dispersion term, so can put a state that dispersion binds, as it does a large adsorbed molecule, far too high. This sort missed our check against the temperatures at which chlorosilanes and TiCl₄ begin to etch fluoride powders, which tests only an order. Over 17 cases, the energy of an atom's whole removal from one flat face in r²SCAN+rVV10 put 28 of 38 like pairs (74%) in the measured order, where the mark was 75% and chance gives 50%. Those cases rest on seven slabs, and no other ligand or sort of surface was tested. With two or more ligands on the atom, one search alone can miss a far lower form. "], "members": [{"member": "1", "note": "[Hf with 1 C₂H₅] → [vacancy] + HfCl₃(C₂H₅). It starts from a rebuilt surface, 0.76 eV below the prepared one in r²SCAN+rVV10, in which the Hf atom has already come out onto the surface, 3.2 Å from its site, and has 5 Cl and 1 O as neighbours. Some O and Cl have also changed sites. Around the vacancy, 1 of the surface's own O has changed site. That state's energy includes this, on which the methods can differ much. Its own record lists a doubt.", "r²SCAN+rVV10": 2.4, "HSE06-D3(BJ)": 2.64, "rev-vdW-DF2": 1.95, "RPBE": 0.04, "ωB97M-V": 2.65}, {"member": "2", "note": "[Hf with 2 C₂H₅] → [vacancy] + HfCl₂(C₂H₅)₂. It starts from a rebuilt surface, 0.76 eV below the prepared one in r²SCAN+rVV10, in which the Hf atom has already come out onto the surface, 3.2 Å from its site, and has 5 Cl and 1 O as neighbours. Some O and Cl have also changed sites. With 2 C₂H₅, a form with a ligand on a neighbouring atom may lie lower. Around the vacancy, 1 of the surface's own O has changed site. That state's energy includes this, on which the methods can differ much. Its own record lists a doubt.", "r²SCAN+rVV10": 2.38, "HSE06-D3(BJ)": 2.61, "rev-vdW-DF2": 1.93, "RPBE": -0.07, "ωB97M-V": 2.64}, {"member": "3", "note": "[Hf with 3 C₂H₅] → [vacancy] + HfCl(C₂H₅)₃. It starts from a rebuilt surface, 0.76 eV below the prepared one in r²SCAN+rVV10, in which the Hf atom has already come out onto the surface, 3.2 Å from its site, and has 5 Cl and 1 O as neighbours. Some O and Cl have also changed sites. Around the vacancy, 1 of the surface's own O has changed site. That state's energy includes this, on which the methods can differ much. Its own record lists a doubt.", "r²SCAN+rVV10": 2.28, "HSE06-D3(BJ)": 2.53, "rev-vdW-DF2": 1.85, "RPBE": -0.4, "ωB97M-V": 2.55}, {"member": "4", "note": "[Hf with 4 C₂H₅] → [vacancy] + Hf(C₂H₅)₄. It starts from a rebuilt surface, 0.76 eV below the prepared one in r²SCAN+rVV10, in which the Hf atom has already come out onto the surface, 3.2 Å from its site, and has 5 Cl and 1 O as neighbours. Some O and Cl have also changed sites. With 4 C₂H₅, a form with a ligand on a neighbouring atom may lie lower. With 4 C₂H₅, a ligand is mainly bonded to a neighbouring Hf atom. Around the vacancy, 1 of the surface's own O has changed site. That state's energy includes this, on which the methods can differ much. Its own record lists a doubt.", "r²SCAN+rVV10": 2.32, "HSE06-D3(BJ)": 2.51, "rev-vdW-DF2": 1.86, "ωB97M-V": 2.57}]}, {"quantity": "the energy of the whole removal from this site, in eV", "methods_and_checks": ["A model of a step in thermal atomic layer etching. Materials and reagents are varied systematically, so this pair needn't be a known or workable etch. Each value is the energy of its equation's right side less the left, so a large positive one is a very unfavourable step. What isn't in square brackets is a gas. Each gas is the one written molecule, though some would condense or form dimers, as those of Al and Ga do strongly. Plane-wave PAW DFT, with no zero-point terms. Learned potentials proposed the structures, r²SCAN+rVV10 converged them, and any other method is a single point on those. RPBE has no dispersion term, so can put a state that dispersion binds, as it does a large adsorbed molecule, far too high. This sort missed our check against the temperatures at which chlorosilanes and TiCl₄ begin to etch fluoride powders, which tests only an order. Over 17 cases, the energy of an atom's whole removal from one flat face in r²SCAN+rVV10 put 28 of 38 like pairs (74%) in the measured order, where the mark was 75% and chance gives 50%. Those cases rest on seven slabs, and no other ligand or sort of surface was tested. With two or more ligands on the atom, one search alone can miss a far lower form. "], "members": [{"member": "1", "note": "[surface] + C₂H₆ → [vacancy] + HfCl₃(C₂H₅) + HCl. It starts from a rebuilt surface, 0.76 eV below the prepared one in r²SCAN+rVV10, in which the Hf atom has already come out onto the surface, 3.2 Å from its site, and has 5 Cl and 1 O as neighbours. Some O and Cl have also changed sites. Around the vacancy, 1 of the surface's own O has changed site. That state's energy includes this, on which the methods can differ much. Its own record lists a doubt.", "r²SCAN+rVV10": 4.41, "HSE06-D3(BJ)": 4.61, "rev-vdW-DF2": 3.91, "RPBE": 2.13, "ωB97M-V": 4.6}, {"member": "2", "note": "[surface] + 2 C₂H₆ → [vacancy] + HfCl₂(C₂H₅)₂ + 2 HCl. It starts from a rebuilt surface, 0.76 eV below the prepared one in r²SCAN+rVV10, in which the Hf atom has already come out onto the surface, 3.2 Å from its site, and has 5 Cl and 1 O as neighbours. Some O and Cl have also changed sites. Around the vacancy, 1 of the surface's own O has changed site. That state's energy includes this, on which the methods can differ much. Its own record lists a doubt.", "r²SCAN+rVV10": 6.71, "HSE06-D3(BJ)": 6.86, "rev-vdW-DF2": 6.13, "RPBE": 4.4, "ωB97M-V": 6.84}, {"member": "3", "note": "[surface] + 3 C₂H₆ → [vacancy] + HfCl(C₂H₅)₃ + 3 HCl. It starts from a rebuilt surface, 0.76 eV below the prepared one in r²SCAN+rVV10, in which the Hf atom has already come out onto the surface, 3.2 Å from its site, and has 5 Cl and 1 O as neighbours. Some O and Cl have also changed sites. Around the vacancy, 1 of the surface's own O has changed site. That state's energy includes this, on which the methods can differ much. Its own record lists a doubt.", "r²SCAN+rVV10": 9.14, "HSE06-D3(BJ)": 9.26, "rev-vdW-DF2": 8.49, "RPBE": 6.85, "ωB97M-V": 9.23}, {"member": "4", "note": "[surface] + 4 C₂H₆ → [vacancy] + Hf(C₂H₅)₄ + 4 HCl. It starts from a rebuilt surface, 0.76 eV below the prepared one in r²SCAN+rVV10, in which the Hf atom has already come out onto the surface, 3.2 Å from its site, and has 5 Cl and 1 O as neighbours. Some O and Cl have also changed sites. Around the vacancy, 1 of the surface's own O has changed site. That state's energy includes this, on which the methods can differ much. Its own record lists a doubt.", "r²SCAN+rVV10": 11.66, "HSE06-D3(BJ)": 11.71, "rev-vdW-DF2": 10.9, "RPBE": 9.26, "ωB97M-V": 11.7}], "agreement": {"margin": 0.03, "all methods but RPBE": {"on_each_member's_sign": {"agree": 4, "disagree": 0}, "on_each_pair's_order": {"agree": 6, "disagree": 0}}, "all methods": {"on_each_member's_sign": {"agree": 4, "disagree": 0}, "on_each_pair's_order": {"agree": 6, "disagree": 0}}, "HSE06-D3(BJ) against r²SCAN+rVV10": {"on_each_member's_sign": {"agree": 4, "disagree": 0}, "on_each_pair's_order": {"agree": 6, "disagree": 0}, "mean_difference": 0.13, "mean_absolute_difference_as_percent_of_the_mean_size": 1.6, "mean_absolute_difference_in_changes_between_members_as_percent_of_their_mean_size": 2.0}, "rev-vdW-DF2 against r²SCAN+rVV10": {"on_each_member's_sign": {"agree": 4, "disagree": 0}, "on_each_pair's_order": {"agree": 6, "disagree": 0}, "mean_difference": -0.623, "mean_absolute_difference_as_percent_of_the_mean_size": 7.8, "mean_absolute_difference_in_changes_between_members_as_percent_of_their_mean_size": 3.5}, "ωB97M-V against r²SCAN+rVV10": {"on_each_member's_sign": {"agree": 4, "disagree": 0}, "on_each_pair's_order": {"agree": 6, "disagree": 0}, "mean_difference": 0.112, "mean_absolute_difference_as_percent_of_the_mean_size": 1.4, "mean_absolute_difference_in_changes_between_members_as_percent_of_their_mean_size": 2.0}, "RPBE against r²SCAN+rVV10": {"on_each_member's_sign": {"agree": 4, "disagree": 0}, "on_each_pair's_order": {"agree": 6, "disagree": 0}, "mean_difference": -2.32, "mean_absolute_difference_as_percent_of_the_mean_size": 29.1, "mean_absolute_difference_in_changes_between_members_as_percent_of_their_mean_size": 1.6}}}]}